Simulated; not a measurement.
{"formula": "SnS", "space_group": "Pnma", "property": "the electronic and static permittivities, Born charges and optical vibrations at Γ", "method": {"name": "the dielectric response, starting from the crystal as relaxed in r²SCAN0", "program": "our DFT code", "run_in": "r²SCAN0", "by_quantity": ["birefringence: r²SCAN0, of the electrons alone, at long wavelengths; in size", "refractive index: r²SCAN0, of the electrons alone, at long wavelengths"], "in_general": "Perturbation theory gives the electronic permittivity and, except in most magnets, the Born charges. Where it can't take the ground state's functional, another stands in. Harmonic vibrations give the ions' part. Against measurements, r²SCAN's electronic permittivity was typically 5% off (HSE06's 2%), at worst 31% high or 66% low, and the top frequency 3%. Across 120 crystals, r²SCAN's static permittivity was typically 4% off below 20, and 21% above. Our DFT code gives the electrons' response and force constants. A repeat uses VASP. Our own scripts take slopes where runs give only forces or Berry phases, impose symmetry and sum rules, find the modes, and apply Gonze and Lee's formulas.", "caveats": ["Our DFT code calculated the response to a field and the vibrations at Γ by perturbation theory in r²SCAN0, for the relaxed crystal. The force constants come from a coarser k-mesh than usual, and are corrected by the change that r²SCAN shows between the two. The field's k-mesh was a little too coarse. So the response is corrected by two thirds of the change that r²SCAN shows from that mesh to a converged one, since HSE06's electronic permittivity changed by about that share in our tests."]}, "values": {"electronic_permittivity": 9.39, "static_permittivity": 19.7, "refractive_index": 3.064, "birefringence": 0.204, "lowest_optical_vibration_at_Γ_in_cm⁻¹": 39, "highest_vibration_at_Γ_without_the_longitudinal_shift_in_cm⁻¹": 312, "highest_vibration_at_Γ_with_the_longitudinal_shift_in_cm⁻¹": 312}, "structure": {"cell": {"a": 11.413, "b": 3.931, "c": 4.56}, "sites": [["Sn", "4c", 0.1231, 0.25, 0.1358], ["S", "4c", 0.3462, 0.25, 0.0086]], "relaxed_in": "r²SCAN0", "starting_structure": "a measured one from the Crystallography Open Database"}, "notes_on_the_results": {"notes": ["Our DFT code calculated the response to a field and the vibrations at Γ by perturbation theory in r²SCAN0, for the relaxed crystal. The force constants come from a coarser k-mesh than usual, and are corrected by the change that r²SCAN shows between the two. The field's k-mesh was a little too coarse. So the response is corrected by two thirds of the change that r²SCAN shows from that mesh to a converged one, since HSE06's electronic permittivity changed by about that share in our tests. Uncorrected, its mean is 9.17.", "Electronic permittivity ε∞, with the ions held: 9.28 along a, 10.07 along b and 8.82 along c, with a mean of 9.39. Well below the gap and above the vibrations, the mean gives a refractive index of 3.064, and the birefringence is 0.204. Light that passes straight through the layers has indices of 2.969 and 3.173, which differ by 0.204.", "Born charges in e, as means over directions: Sn +3.18 (principal values +2.75, +3.30 and +3.49), S −3.18 (principal values −3.90, −3.49 and −2.15).", "Static permittivity, with the ions free and the cell held: 17.5 along a, 24.0 along b and 17.4 along c, with a mean of 19.7. For a field straight across the layers it is 17.5. Of the 10.3 that the ions add to the mean, 4.66 comes from the vibration at 182 cm⁻¹ (kinetic energy 79% S and 21% Sn), 2.16 from that at 218 cm⁻¹ (80% S and 20% Sn) and 1.36 from that at 240 cm⁻¹ (90% S). The lowest vibration that adds 0.1 or more is at 97 cm⁻¹ (83% Sn and 17% S), and adds 0.85. The polar vibrations' mean frequency, weighted by what each adds and taken over inverse squares, is 177 cm⁻¹.", "Optical vibrations at Γ, without the longitudinal shift, run from 39 to 312 cm⁻¹, and number 21. The lowest one's kinetic energy is 82% Sn and 18% S, and the highest one's 82% S and 18% Sn. With the field that a long polar wave brings, the polar vibrations reach 309 cm⁻¹ at most, so the highest frequency is still the 312 of one that isn't polar."]}, "run_times": {"this_calculation": ["Our DFT code, r²SCAN0 DFPT Γ-point phonons with their ground state (8 atoms, 36 k-points): 5.8 min on 16 vCPUs (AMD EPYC).", "Our DFT code, r²SCAN DFPT Γ-point phonons with their ground state, 2 runs (8 atoms): 36 s (36 k-points) and 54 s (72 k-points) on 16 vCPUs (AMD EPYC).", "Our DFT code, r²SCAN0 single point (8 atoms, 24 k-points): 58 s on 16 vCPUs (AMD EPYC).", "Our DFT code, r²SCAN0 DFPT permittivity and Born charges with their ground state (8 atoms, 24 k-points): 5.7 min on 16 vCPUs (AMD EPYC).", "Our DFT code, r²SCAN0 DFPT permittivity and Born charges with their ground state (8 atoms, 108 k-points): 14 min on 32 vCPUs (Intel Xeon).", "Our DFT code, r²SCAN DFPT permittivity and Born charges with their ground state (8 atoms, 24 k-points): 91 s on 4 vCPUs (Intel Xeon).", "Our DFT code, r²SCAN DFPT permittivity and Born charges with their ground state, 2 runs (8 atoms): 75 s (108 k-points) and 2.8 min (72 k-points, 768-point k-mesh for the field's response in a reduced basis) on 16 vCPUs (AMD EPYC).", "Together these used 12 vCPU-hours."]}}